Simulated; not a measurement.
{"formula": "WBrCl3", "space_group": "P-1", "property": "lattice thermal conductivity", "of": {"temperature_K": 300}, "method": {"name": "the phonons' Boltzmann equation with three-phonon, four-phonon and isotope scattering but none by spins, and wave-like tunnelling between branches, on forces from r²SCAN+U+rVV10", "program": "The DFT code, phono3py 4.13 and FourPhonon 1.3, with our own scripts for the force constants", "known_error": "Our test against measurement left out runs that failed such a check."}, "notes": ["Br and Cl are ordered here on sites with like surroundings, over which a real sample may mix them at random. The conductivity is the ordered model's. Scattering by disorder is left out, so the disordered alloy's may be several times lower, above all where it mixes unlike masses.", "The forces are those of the antiferromagnetic state that was calculated, at 0 K. Heat that the spins carry is left out, and so is their scattering of phonons. That scattering would lower the lattice's part, above all where the spins are disordered. In our test at 300 K, MnF₂, MnO and MnTe, and NiO and Fe₂O₃ with a U, came out at 0.7 to 1.4 times their measured conductivities, but Cr₂O₃ at 3.4 times.", "An element's sites are numbered in the order in which the structure lists them.", "Wavevectors q are in the reciprocal axes of the conventional cell.", "The values leave out spin–orbit coupling.", "The remaining notes are on the crystal's structure and ground state.", "The magnetic orders were compared without spin–orbit coupling, which is strong on W, and can change which is lowest.", "r²SCAN+U+rVV10 can choose the wrong magnetic order, or give one to a crystal that really has none.", "With a U, an order of the d orbitals can distort a crystal far more than it really does."], "caution": "Some of these results are doubtful; see the notes after them.", "values": {"conductivity_W_per_m_K": null}, "structure": {"cell": {"a": 6.87, "b": 6.983, "c": 6.991, "alpha": 103.6, "beta": 115.73, "gamma": 108.1}, "sites": [["W", "2i", 0.2418, 0.0008, 0.2425], ["Br", "2i", 0.4827, 0.1896, 0.7014], ["Cl", "2i", 0.0144, 0.817, 0.8043], ["Cl", "2i", 0.0382, 0.2975, 0.7678], ["Cl", "2i", 0.4698, 0.705, 0.7435]], "relaxed_in": "r²SCAN+U+rVV10 (U = 3 eV on W)", "starting_structure": "a calculated one, made by putting other elements into a structure from the Materials Project or the Crystallography Open Database and relaxing it with the learned potential PET-OMat"}, "ground_state": {"method": "r²SCAN+U+rVV10", "program": "dft", "energy_above_hull_meV_per_atom": 30, "magnetic_order": "antiferromagnetic"}, "notes_on_the_results": {"notes": ["The conductivity isn't settled, since the fitted force constants miss the harmonic forces by 5.2%, where the limit is 5%. That is a failure of the fit, which in a magnet or a metal can come of the electrons changing their state as the atoms move.", "The solution itself came to 1.25 W/(m K), as a mean over directions. That and the figures below may be far off, and count as no values. The force constants were fitted to the forces in 70 randomly displaced supercells, with Born charges found by perturbation theory with PBEsol+U, on the crystal as relaxed in that, with a U of 6.2 eV on W.", "By direction, the solution came to 1.15 W/(m K) along a, 1.07 along b and 1.19 along c, and its principal values are 0.48, 0.65 and 2.62. The lowest lies 35° from the normal to a and c. Across weak bonds the value is the least sure: in three layered crystals, other random supercells moved it by 11 to 24%, and the ratio of the best direction to the worst by up to 37%.", "The heat capacity is 1.49 MJ/(m³ K). In displacements as large as classical thermal motion's, the cubic forces are 19% of the harmonic ones. The strongest bonds set that figure, which says little of a loosely held atom. Over all the modes, most of which carry little heat, the phonons' widths are on average 3.0% of their frequencies. Four-phonon collisions make 17% of the scattering of those that carry the heat.", "Half of the heat is carried by phonons below 34 cm⁻¹, and nine tenths below 98, in a spectrum that reaches 385 and whose widest gap runs from 299 to 343. Half is carried by free paths of over 11 nm, in modes that hold 2.9% of the heat capacity. Half is carried by phonons that are faster than 1.5 km/s, and half by those that live longer than 6.1 ps. These medians follow whichever modes still carry the heat, so more scattering can raise them. Those figures are of the mean over directions. In the worst one, half of the heat is carried by modes that hold 0.83% of the heat capacity, and the carriers' velocities have a median component that way of 0.90 km/s, and their lifetimes a median of 7.5 ps. In the best, those are 2.7%, 1.4 km/s and 5.4 ps.", "By frequency, in steps of 20 cm⁻¹ from zero, the shares of the heat are 23, 35, 21, 5, 6, 3 and 2%, with 4% above 140. By branch, counted from the lowest at each wavevector, the first 6 carry 17, 23, 29, 7, 5 and 3%, and the other 24 together 16%.", "These are the 8 modes with the largest shares of the heat on this mesh of 891 wavevectors, each with its number of equivalent wavevectors, its frequency, speed and lifetime, and their joint share: branch 3 at q = (1/11, 0, 0), ×2, 16 cm⁻¹, 3.1 km/s, 48 ps, 2.7%; branch 3 at q = (0, 1/9, −1/9), ×2, 19 cm⁻¹, 3.0 km/s, 33 ps, 1.9%; branch 3 at q = (0, 0, 1/9), ×2, 19 cm⁻¹, 3.1 km/s, 30 ps, 1.8%; branch 3 at q = (1/11, −1/9, 0), ×2, 17 cm⁻¹, 3.0 km/s, 22 ps, 1.2%; branch 3 at q = (1/11, −1/9, 1/9), ×2, 31 cm⁻¹, 3.2 km/s, 17 ps, 0.9%; branch 3 at q = (1/11, 0, −1/9), ×2, 14 cm⁻¹, 2.4 km/s, 25 ps, 0.8%; branch 2 at q = (1/11, 0, 0), ×2, 10 cm⁻¹, 1.9 km/s, 39 ps, 0.8%; branch 3 at q = (0, 1/9, 0), ×2, 13 cm⁻¹, 2.2 km/s, 24 ps, 0.7%. The modes nearest Γ also stand for the longer waves that the mesh misses, so their shares, and those of the lowest frequencies, depend on the mesh. The four-phonon rates are sampled at random, so the lifetime and share of a mode that is scattered mostly that way can be far off.", "It would be 24% higher without four-phonon scattering, 1% higher with one isotope of each element, and 7% lower by relaxation times, which treat every collision as resisting the flow. Tunnelling between modes gives 8% of it, or 0.10 W/(m K), which is left out of the shares of the heat above. Our own correction for the longest sound waves, which phono3py's mesh samples poorly, gives 7% of the conductivity. In grains of 100 nm, whose walls scatter every phonon, it is 1.07 W/(m K), or 86% as much. That includes 0.10 W/(m K) of tunnelling, which was calculated again with the walls' scattering added to the modes' widths. Of the heat in those grains, tunnelling aside, half is carried below 38 cm⁻¹ and nine tenths below 106, and the lowest three branches carry 64%. With tunnelling, the conductivity within such a grain is 0.97 W/(m K) along a, 0.93 along b and 1.01 along c. Tunnelling isn't calculated again for the mean values without four-phonon scattering and with one isotope of each element, but is held at 0.10 W/(m K).", "By the fitted force constants, the lowest optical mode at Γ is 34 cm⁻¹, with 58% of its kinetic energy on Cl (24% on Cl3 and 21% on Cl2) and 42% on Br; and the lowest mode of the waves that double the cell, at q = (0, 1/2, 0), is 18 cm⁻¹, with 50% of its kinetic energy on W, 27% on Cl and 24% on Br. Under 40 cm⁻¹ the fit can be off by tens of cm⁻¹, and can hide a weak instability. A mode can be low because its atoms are heavy, so these shares needn't show which atom is held most loosely.", "A separate calculation of its harmonic spectrum, by frozen waves, found no imaginary mode at its own wavevectors.", "The remaining notes are on the crystal's structure and ground state.", "The crystal's relaxation began in space group C2/m with 10 atoms in the primitive cell, and didn't keep that symmetry.", "A U works against bonds between atoms of Mo or W, and favours moments in their place. In this crystal, atoms of Mo or W have moments, and their polyhedra share edges or faces. Not all such neighbours really bond. But if these do, their moments, their couplings and the gap may be false, and a form with shorter bonds may be more stable.", "The gap in r²SCAN+U+rVV10 may be too narrow, but a U on Mo or W can also open a gap in a crystal that is really a metal."]}, "run_times": {"this_property": ["Drawing of randomly displaced supercells: 2 s on 4 vCPUs (AMD EPYC).", "r²SCAN+U+rVV10 single point, 74 runs (spin-polarised): from 2.9 min (60 atoms, 4 k-points) to 46 min (100 atoms, 8 k-points) on 16 vCPUs (Intel Xeon), summing to 15 h.", "PBEsol+U single point, 2 runs (20 atoms, 24 k-points, spin-polarised): 6 to 9 s each on 16 vCPUs (Intel Xeon).", "PBEsol+U single point, 2 runs (20 atoms, 12 k-points, spin-polarised, light settings): 15 to 19 s each on 4 vCPUs (Intel Xeon).", "PBEsol+U search for the lowest filling of the orbitals, 2 runs (20 atoms, spin-polarised, light settings): 32 s (4 k-points) and 2.0 min (8 k-points) on 4 vCPUs (Intel Xeon).", "PBEsol+U relaxation, 3 runs (20 atoms, spin-polarised): from 15 s (18 k-points, 2 steps) to 62 s (80 k-points, 2 steps) on 16 vCPUs (Intel Xeon), summing to 2.0 min.", "PBEsol+U single point with band energies, 3 runs (20 atoms, 80 k-points, spin-polarised): from 33 s (bands at 30 k-points) to 70 s (bands at 59 k-points) on 16 vCPUs (Intel Xeon), summing to 2.5 min.", "PBEsol+U DFPT permittivity and Born charges with their ground state (20 atoms, 32 k-points, 240-point k-mesh for the field's response in a reduced basis, spin-polarised): 9.4 min on 32 vCPUs (Intel Xeon).", "phono3py and FourPhonon, phonon Boltzmann transport with three-phonon scattering and randomly sampled four-phonon processes, after a fit of force constants to given forces (10 atoms, 891 three-phonon q-points): 11 min on 16 vCPUs (AMD EPYC).", "Together these used 242 vCPU-hours."]}}